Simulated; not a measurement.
{"formula": "Rb3Ce3ZrSe8", "space_group": "R-3m", "property": "Bader charges", "method": {"name": "r²SCAN+rVV10, with Bader's analysis of the density", "program": "our DFT code", "known_error": "In our tests on over 100 crystals, our DFT code's and VASP's mean charges of an element differed by 0.01 e in the median, and by about 0.3 e at most, in perchlorates, where our DFT code's match a calculation with all the electrons."}, "notes": ["Sites are numbered by element in the order of the structure's list, and are given only where an element's atoms differ by 0.05 e or more.", "A Bader charge is not an oxidation state: in a salt it's usually smaller, and in an alloy it also counts how the atoms share the space.", "Our own script averages the atoms' charges, and gives any maximum of the density on a bond between two like atoms of a non-metal or metalloid to those atoms.", "The remaining notes are on the crystal's structure and ground state.", "r²SCAN leaves the 4f electron of trivalent Ce at the Fermi level, which can make an insulator a metal. A partly filled 4f shell has several states in r²SCAN, and a calculation can end in one that is up to 0.1 eV per atom above the lowest.", "Beside the open 4f shell of trivalent Ce, Eu or Yb, the gap in r²SCAN+rVV10 usually opens at the 4f levels, and was 4 to 8 times too narrow in our tests on five oxides.", "r²SCAN+rVV10 can choose the wrong magnetic order, or give one to a crystal that really has none."], "caution": "The crystal's structure or ground state is in some doubt; see the notes after the results.", "structure": {"cell": {"a": 8.526, "c": 24.064}, "sites": [["Rb", "9d", 0.5, 0, 0.5], ["Ce", "9e", 0.5, 0, 0], ["Zr", "3a", 0, 0, 0], ["Se", "6c", 0, 0, 0.2652], ["Se", "18h", 0.1538, 0.8462, 0.0636]], "relaxed_in": "r²SCAN+rVV10", "starting_structure": "a calculated one from the Alexandria database"}, "values": {"mean_charges_e": {"Rb": 0.8, "Ce": 1.81, "Zr": 2.09, "Se": -1.24}, "charges_of_unlike_sites_e": {"Se1": -1.29, "Se2": -1.23}, "mean_basin_volumes_Å3": {"Rb": 29.0, "Ce": 21.5, "Zr": 13.9, "Se": 39.4}}, "ground_state": {"method": "r²SCAN+rVV10", "program": "our DFT code", "energy_above_hull_meV_per_atom": 19, "magnetic_order": "ferromagnetic", "kind_of_order_is_decided_in_this_method": false}, "notes_on_the_results": {"notes": ["The basins leave out 5% of the cell, where the density is under 0.001 electrons per bohr³.", "The remaining notes are on the crystal's structure and ground state.", "The magnetic order is undecided, since the states that were compared may fill their orbitals differently."]}, "run_times": {"this_property": ["Our DFT code, r²SCAN+rVV10 single point with Bader charges (15 atoms, 98 k-points, spin-polarised): 6.9 min on 16 vCPUs (Intel Xeon)."]}}